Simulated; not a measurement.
{"formula": "CoV2O6", "space_group": "C2/m", "property": "a calculation that gave no result", "of": {"calculation": "spin-polarised G₀W₀", "settings": {"start": "r²SCAN"}}, "method": {"name": "spin-polarised G₀W₀, for the crystal as relaxed in r²SCAN+U (U = 2.3 eV on Co and 1 eV on V)", "program": "VASP 6.6.1"}, "notes": ["The remaining notes are on the crystal's structure and ground state.", "In our tests on oxides, the gap in r²SCAN with a U missed measured ones by 0.5 eV on average, and was about as often too wide as too narrow.", "r²SCAN+U can choose the wrong magnetic order, or give one to a crystal that really has none."], "structure": {"cell": {"a": 9.272, "b": 3.464, "c": 6.698, "beta": 110.87}, "sites": [["Co", "2a", 0, 0, 0], ["V", "4i", 0.1972, 0, 0.6608], ["O", "4i", 0.0408, 0, 0.7284], ["O", "4i", 0.3065, 0, 0.4342], ["O", "4i", 0.35, 0, 0.888]], "relaxed_in": "r²SCAN+U (U = 2.3 eV on Co and 1 eV on V)", "starting_structure": "a calculated one from the Materials Project"}, "ground_state": {"method": "r²SCAN+U", "program": "our DFT code", "energy_above_hull_meV_per_atom": 0, "magnetic_order": "antiferromagnetic"}, "notes_on_the_results": {"notes": ["In VASP the d electrons didn't stay in the orbitals that they fill in the ground state."]}, "run_times": {"this_calculation": ["VASP, G₀W₀@r²SCAN quasiparticle energies with ground states in r²SCAN+U and r²SCAN, 3 runs (100 eV screening cutoff, spin-polarised): from 7.6 min (9 atoms, 3 k-points, 272 bands) to 17 min (18 atoms, 5 k-points, 528 bands) on 16 vCPUs, summing to 41 min.", "VASP, G₀W₀@r²SCAN quasiparticle energies with ground states in r²SCAN+U and r²SCAN (18 atoms, 24 k-points, 544 bands, 100 eV screening cutoff, spin-polarised): 42 min on 32 vCPUs (AMD EPYC).", "VASP, G₀W₀@r²SCAN+U quasiparticle energies with their ground state, 2 runs (3 k-points, 100 eV screening cutoff, spin-polarised): 8.6 min (9 atoms, 272 bands) and 13 min (18 atoms, 528 bands) on 16 vCPUs.", "VASP, G₀W₀@r²SCAN+U quasiparticle energies with their ground state (18 atoms, 3 k-points, 1,984 bands, 260 eV screening cutoff, spin-polarised): 25 min on 32 vCPUs (AMD EPYC).", "Together these used 53 vCPU-hours."]}}